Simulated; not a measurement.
{"formula": "C23H27BrO4", "space_group": "P1", "property": "band gap under pressure", "method": {"name": "r²SCAN+rVV10, from cells of slightly less and more volume with the shape and atoms relaxed, at 0 K", "program": "dft", "known_error": "In our tests of r²SCAN on nine mostly stiff crystals without moments, the gap's dE/d ln V was on average 1.0 eV from the measured one and its dE/dP 7 meV per GPa, though a soft crystal's error per GPa can be many times that."}, "notes": ["Its molecules, chains or layers are only weakly bound to one another, so the modulus, and any slope per GPa, is rough.", "The remaining notes are on the crystal's structure and ground state.", "In a crystal of molecules, the gap in r²SCAN+rVV10 was typically 35 to 45% narrower than by G₀W₀ in our tests."], "values": {"gap_slope_with_pressure_meV_per_GPa": -103, "gap_slope_with_log_volume_eV": 1.12, "least_direct_gap_slope_with_log_volume_eV": 1.2, "hydrostatic_bulk_modulus_GPa": 10.8}, "structure": {"cell": {"a": 6.481, "b": 9.087, "c": 10.257, "alpha": 65.06, "beta": 73.6, "gamma": 69.78}, "sites": [["C", "1a", 0, 0, 0], ["C", "1a", -0.0103, 0.184, 0.9535], ["C", "1a", 0.0156, 0.8072, 0.8102], ["C", "1a", 0.0717, 0.6194, 0.136], ["C", "1a", 0.1068, 0.7141, 0.2164], ["C", "1a", 0.088, 0.9686, 0.2494], ["C", "1a", 0.129, 0.8947, 0.1333], ["C", "1a", 0.1806, 0.2192, 0.9397], ["C", "1a", 0.21, 0.9294, 0.9019], ["C", "1a", 0.2225, 0.7736, 0.8725], ["C", "1a", 0.2482, 0.61, 1.0042], ["C", "1a", 0.2629, 0.348, 0.528], ["C", "1a", 0.299, 0.4525, 0.5817], ["C", "1a", 0.3433, 0.9092, 0.0155], ["C", "1a", 0.3892, 0.0795, 0.9728], ["C", "1a", 0.419, 0.7562, 0.7505], ["C", "1a", 0.4204, 0.3028, 0.4182], ["C", "1a", 0.4935, 0.5072, 0.528], ["C", "1a", 0.5454, 0.6134, 0.5852], ["C", "1a", 0.6106, 0.3618, 0.3585], ["C", "1a", 0.6467, 0.4629, 0.4156], ["C", "1a", 0.7748, 0.3138, 0.9249], ["C", "1a", 0.8218, -0.0168, 0.6133], ["H", "1a", 0.0746, 0.4909, 0.2121], ["H", "1a", 0.1084, 0.0955, 0.2055], ["H", "1a", 0.1142, 0.3026, 0.5709], ["H", "1a", 0.2015, 0.8878, 0.3287], ["H", "1a", 0.2456, 0.5105, 0.9722], ["H", "1a", 0.2583, 0.6424, 0.2656], ["H", "1a", 0.1754, 0.491, 0.6652], ["H", "1a", 0.1871, 0.348, 0.9065], ["H", "1a", 0.2423, 1.0268, 0.796], ["H", "1a", 0.4135, 0.577, 0.0325], ["H", "1a", 0.415, 0.8754, 0.6593], ["H", "1a", 0.4532, 0.0816, 0.0602], ["H", "1a", 0.4938, 0.8055, 0.0369], ["H", "1a", 0.522, 0.0985, 0.8778], ["H", "1a", 0.5779, 0.7097, 0.7896], ["H", "1a", 0.6458, 0.291, 1.0214], ["H", "1a", 0.7293, 0.3272, 0.2712], ["H", "1a", 0.6584, 0.0252, 0.6729], ["H", "1a", 0.7946, 0.5088, 0.374], ["H", "1a", 0.7937, 0.4397, 0.8934], ["H", "1a", 0.7109, 0.3098, 0.8384], ["H", "1a", 0.8292, 0.8715, 0.5952], ["H", "1a", 0.8545, 0.0833, 0.5109], ["H", "1a", 0.8404, -0.0209, 0.0068], ["H", "1a", 0.9064, 0.6735, 0.1039], ["H", "1a", 0.9185, 0.9717, 0.3091], ["H", "1a", 0.9699, 0.7159, 0.3076], ["O", "1a", 0.3938, 0.6389, 0.6985], ["O", "1a", 0.7064, 0.6709, 0.5363], ["O", "1a", 0.8903, 0.7176, 0.8548], ["O", "1a", 0.9938, 0.9492, 0.6928], ["Br", "1a", 0.3747, 0.1547, 0.3491]], "relaxed_in": "r²SCAN+rVV10", "starting_structure": "a measured one from the Crystallography Open Database"}, "ground_state": {"method": "r²SCAN+rVV10", "program": "dft", "energy_above_hull_meV_per_atom": 181, "band_gap_eV": 2.88, "magnetic_order": "none"}, "notes_on_the_results": {"notes": ["With 2% less and more volume (steps of 0.02 in ln V), and the shape and atoms relaxed, the pressure changes by +0.24 and −0.20 GPa, which is a bulk modulus of 10.8 GPa. Each 1% of volume changes a by 0.35%, b by 0.34% and c by 0.15%, and the angles too.", "The r²SCAN+rVV10 gap changes by −23 meV when squeezed and by +22 meV when stretched, so dE/d ln V is 1.12 eV and dE/dP is −103.2 meV per GPa.", "The least direct gap changes by −24 meV when squeezed and by +23 meV when stretched, so its dE/d ln V is 1.20 eV and its dE/dP is −110.6 meV per GPa.", "The remaining notes are on the crystal's structure and ground state.", "Its volume ends 7% smaller than in the measured structure from which it began. The calculation leaves out thermal and zero-point expansion."]}, "run_times": {"this_property": ["r²SCAN+rVV10 relaxation in a fixed cell, 11 runs (55 atoms, 80 k-points): from 36 s (4 steps) to 5.2 min (7 steps) on 16 vCPUs, summing to 32 min.", "r²SCAN+rVV10 single point with band energies, 3 runs (55 atoms, 24 k-points, bands at 40 k-points): 26 to 34 s each on 16 vCPUs (Intel Xeon), summing to 89 s.", "Together these used 8.9 vCPU-hours."]}}